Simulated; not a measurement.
{"formula": "Pd(AsF6)2", "space_group": "P-1", "property": "band gap and magnetic moments under pressure", "method": {"name": "r²SCAN+rVV10, from cells of slightly less and more volume with the shape and atoms relaxed, at 0 K", "program": "dft", "known_error": "In our tests of r²SCAN on nine mostly stiff crystals without moments, the gap's dE/d ln V was on average 1.0 eV from the measured one and its dE/dP 7 meV per GPa, though a soft crystal's error per GPa can be many times that, and those tests say nothing of a magnet's slopes."}, "notes": ["Its molecules, chains or layers are only weakly bound to one another, so the modulus, and any slope per GPa, is rough.", "The remaining notes are on the crystal's structure and ground state.", "Without a U, the gap in r²SCAN+rVV10 of a compound with moments on an open d shell can be several times too narrow.", "r²SCAN+rVV10 can choose the wrong magnetic order, or give one to a crystal that really has none."], "caution": "Some of these results are doubtful; see the notes after them.", "structure": {"cell": {"a": 4.863, "b": 5.332, "c": 8.384, "alpha": 105.23, "beta": 90.36, "gamma": 117.65}, "sites": [["Pd", "1a", 0, 0, 0], ["As", "2i", 0.2461, 0.487, 0.7352], ["F", "2i", -0.0205, 0.2812, 0.8583], ["F", "2i", 0.0201, 0.732, 0.4386], ["F", "2i", 0.0623, 0.716, 0.7803], ["F", "2i", 0.4203, 0.2711, 0.721], ["F", "2i", 0.4872, 0.2767, 0.357], ["F", "2i", 0.5082, 0.2775, 0.0643]], "relaxed_in": "r²SCAN+rVV10", "starting_structure": "a calculated one from the Materials Cloud three-dimensional crystals database, as copied in the data set Massive Atomic Diversity"}, "values": {"gap_slope_with_pressure_meV_per_GPa": 17.0, "gap_slope_with_log_volume_eV": -0.47, "least_direct_gap_slope_with_log_volume_eV": -0.52, "log_moment_slope_with_log_volume": -0.03, "hydrostatic_bulk_modulus_GPa": 27.4}, "ground_state": {"method": "r²SCAN+rVV10", "program": "dft", "energy_above_hull_meV_per_atom": 0, "band_gap_eV": 2.47, "magnetic_order": "antiferromagnetic"}, "notes_on_the_results": {"notes": ["With 2% less and more volume (steps of 0.02 in ln V), and the shape and atoms relaxed, in the same magnetic order, the pressure changes by +0.61 and −0.48 GPa, which is a bulk modulus of 27.4 GPa. Each 1% of volume changes a by 0.37%, b by 0.24% and c by 0.39%, and the angles too.", "The r²SCAN+rVV10 gap changes by +9 meV when squeezed and by −10 meV when stretched, so dE/d ln V is −0.47 eV and dE/dP is 17.0 meV per GPa.", "The least direct gap changes by +10 meV when squeezed and by −11 meV when stretched, so its dE/d ln V is −0.52 eV and its dE/dP is 18.8 meV per GPa.", "The integral of the spin density's size, which is 0.14 μB per atom, changes by +0.05% when squeezed and by −0.06% when stretched, so d ln m/d ln V is −0.03.", "A slope of under 1 eV in the volume is within the method's error, so even its sign is unsure."]}, "run_times": {"this_property": ["r²SCAN+rVV10 relaxation in a fixed cell, 11 runs (30 atoms, 120 k-points, spin-polarised): from 55 s (2 steps) to 2.3 min (6 steps) on 16 vCPUs, summing to 16 min.", "r²SCAN+rVV10 single point with band energies, 3 runs (30 atoms, 120 k-points, spin-polarised): from 41 s (bands at 84 k-points) to 52 s (bands at 69 k-points) on 16 vCPUs (AMD EPYC), summing to 2.4 min.", "Together these used 5.0 vCPU-hours."]}}